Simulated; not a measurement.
{"formula": "Rb2AuSbS4", "space_group": "Pbcm", "property": "spin–orbit splittings at the band edges", "method": {"name": "r²SCAN with spin–orbit coupling", "program": "dft", "known_error": "In our tests on 11 semiconductors with no atom heavier than tellurium, r²SCAN's split-off energies were typically 5% under the measured ones (in Carrier and Wei, arXiv:cond-mat/0403409), while its gaps are usually too narrow, and its spin splittings have had only one test against measurement (Sakano et al., arXiv:1205.3005)."}, "notes": ["The bands, and so the gap, were made self-consistent with spin–orbit coupling, with no atom moved.", "The crystal has an inversion, which with time reversal keeps every level twofold, so no band's spins are split.", "Coordinates of k are in the reciprocal axes of the conventional cell.", "The remaining notes are on the crystal's structure and ground state.", "The gap in r²SCAN+rVV10 is typically 20 to 30% too narrow, by our tests."], "structure": {"cell": {"a": 6.699, "b": 20.055, "c": 7.159}, "sites": [["Rb", "4d", 0.0959, 0.17, 0.25], ["Rb", "4d", 0.3014, 0.488, 0.25], ["Au", "4c", 0.6019, 0.25, 0], ["Sb", "4d", 0.2058, 0.8902, 0.25], ["S", "4d", 0.0997, 0.3373, 0.25], ["S", "4d", 0.1962, 0.0058, 0.25], ["S", "8e", 0.3957, 0.636, 0.0214]], "relaxed_in": "r²SCAN+rVV10", "starting_structure": "a calculated one from the Materials Project"}, "values": {"r²SCAN_gap_without_the_coupling_eV": 1.76, "r²SCAN_gap_with_the_coupling_eV": 1.73, "valence_top_at": "Γ", "conduction_bottom_at": "zone-boundary point k = (0.5, 0, 0)", "valence_spin_splitting_meV": 0, "valence_spin_splitting_coefficient_α_eV_Å": 0, "conduction_spin_splitting_meV": 0, "conduction_spin_splitting_coefficient_α_eV_Å": 0}, "ground_state": {"method": "r²SCAN+rVV10", "program": "dft", "energy_above_hull_meV_per_atom": 10, "magnetic_order": "none"}, "notes_on_the_results": {"notes": ["Without the coupling, neither edge is a threefold level that lies clear of the other bands, so no split-off energy is given."]}, "run_times": {"this_property": ["r²SCAN single point (32 atoms, 12 k-points): 23 s on 4 vCPUs (AMD EPYC).", "r²SCAN single point (32 atoms, 50 k-points): 21 s on 16 vCPUs (AMD EPYC).", "r²SCAN single point with band energies, 2 runs (32 atoms, 12 k-points): 16 s (bands at 14 k-points) and 28 s (bands at 34 k-points) on 16 vCPUs (AMD EPYC).", "r²SCAN+SOC single point with band energies (32 atoms, 12 k-points, with a search for the band edges over many further k-points): 38 s on 16 vCPUs (AMD EPYC).", "Together these used 29 vCPU-minutes."]}}